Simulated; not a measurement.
{"fragment": "HCO", "formula": "CHO", "covered_by": "dmpd*, 2 in the cell, or 1.2 a nm²", "abbreviations": {"dmpd": "2,4-dimethylpentadienyl, C7H11"}, "face": "Ru(10-15)", "about": "Part of a network of reactions for the thermal atomic layer deposition of Ru on itself. The slab was cut from the crystal at rev-vdW-DF2's lattice (a = 2.711, c = 4.276 Å), and is 7.2 Å thick, with its lowest 50% of atoms held. It has narrow (0001) terraces, between steps of both close-packed sorts. In rev-vdW-DF2's tests of this slab with Cl, CO and an adatom, a finer k-mesh than the energies' moved an energy of adsorption by up to 0.01 eV (0.6%), a wider cell (where the site was the same) by 0.01 eV (0.6%), and more held layers by 0.13 eV (7.0%), where the percentages are of those energies' mean size.", "method": "Plane-wave PAW DFT in our DFT code. rev-vdW-DF2 made the structures and vibrations, from starts that learned potentials proposed, and r²SCAN+rVV10, optB88-vdW and RPBE are single points on those structures. optB88-vdW is close kin to rev-vdW-DF2, so their agreement shows little. RPBE has no dispersion, so it binds large fragments too weakly, to the slab and to each other. A star marks what is adsorbed. Energies are electronic, with no zero-point energy unless they say so. PET-MAD ran with D3 dispersion. The slab is Ru100, with its lowest 50 atoms held, in a cell of 1.69 nm² by 25 Å, with a dipole correction. Its k-mesh is 2×2 shifted for structures and 2×2 shifted for energies, which are extrapolated from a Gaussian smearing of 0.2 eV. Each energy had a search for lower electronic states. rev-vdW-DF2's also tested for a magnet, and the other methods have spin only where it found one. In a bond or a structure the slab's atoms are marked (s) and the layer's (l), and z is from the slab's highest atom under the layer alone. Atoms count as bonded within 1.22 times the sum of their covalent radii plus 0.1 Å, and hollows of different stacking aren't told apart. Wavenumbers are with the slab held still, so by the reduced mass the stretch of a bond to one of its atoms is too low, by up to about half where that atom is much the lighter. The layer is held still too, so the stretch of a heavy atom's bond to one of its light atoms can be several times too low. The layer's copies are spectators, and whatever the equation names is added to them. Every structure has that same count, which stay whole on the slab but are arranged anew, and its energy is taken against the layer alone, as its own search arranged it, which needn't be the lowest way. What is added can squeeze the spectators into the rest of a small cell, which can cost more than on a wide face at this coverage. Only a metal atom that is added, bare or in a complex, may bond to spectators, and not if one of its ligands is their like. Any other bond to one counts as another species, and so as another step. Whether such a layer would form, or last at a process's temperature, isn't tested here.", "the_layer_alone_in_rev-vdW-DF2": {"copies_by_their_bonds": {"C to 1 Ru (×3); C to 2 Ru (×2)": 1, "C to 1 Ru (×2); C to 2 Ru (×3)": 1}}, "known_errors": ["Against 9 binding energies of H, O and small molecules on Ru, Rh and Ir, derived from measurements, the mean absolute error was 0.33 eV (29% of the mean size) in rev-vdW-DF2, 0.49 (43%) in r²SCAN+rVV10, 0.33 (29%) in optB88-vdW and 0.29 (25%) in RPBE. In rev-vdW-DF2, all of them were too strong. RPBE's error is mostly that of NH₃ and two alkanes, which it binds too weakly or not at all. In rev-vdW-DF2, 7 differences between them of over 0.2 eV (0.61 on average) were 25% off, and 100% had the right sign. So rev-vdW-DF2 missed our pass mark (0.2 eV and 25%, with differences under 50% off and 85% right in sign). Trends between faces are barely tested. No measured case had a halogen, a precursor or a large ligand, or was on Mo or a compound.", "That check is of clean faces. Among spectators only two values were checked, water's binding among O on Ru and CO's barrier to burning among O on Rh (with 0.44 of a layer, against the measured 0.5), and the mean absolute error was 0.18 eV (20% of the mean size) in rev-vdW-DF2, 0.33 (37%) in r²SCAN+rVV10, 0.18 (21%) in optB88-vdW and 0.27 (30%) in RPBE. These are too few for a pass.", "A lower arrangement may exist. A fragment that is no step's reactant has seldom had such a start.", "Of 161 random states and tops on covered faces, a search twice as long from another seed found one lower by over 0.1 eV for 29 (18%), by 1.12 eV at most, and only a higher one for 25. It found one for 1 of the 2 that had none.", "In 14 random cases with no spin in the narrower cells, VASP's r²SCAN+rVV10 gave the saddles' heights over their two ends within 0.008 eV of this program's on average (1.0% of their mean size), and 0.04 eV at worst."], "search": "The learned potential PET-MAD relaxed 66 starts, and then 32 changes to the lowest. Some were set aside, as it bonded to a spectator (6 starts); it broke up (3 starts). Another learned potential relaxed the lowest again. DFT relaxed 4 of the proposed structures.", "reaction": "CH4(g) + H2O(g) → HCO* + 2.5 H2(g)", "its_energy_eV": {"covered": {"rev-vdW-DF2": 0.61, "r²SCAN+rVV10": 0.62, "optB88-vdW": 0.67, "RPBE": 1.5, "range": "0.89 eV, 105% of their mean size (0.06 eV without RPBE)", "signs": "agree"}, "clean": {"rev-vdW-DF2": 0.64, "r²SCAN+rVV10": 0.65, "optB88-vdW": 0.71, "RPBE": 1.53}}, "rise_from_the_clean_face_eV": {"rev-vdW-DF2": -0.03, "r²SCAN+rVV10": -0.03, "optB88-vdW": -0.04, "RPBE": -0.03, "range": "0.01 eV, of values near zero (0.01 eV without RPBE)", "signs": "too near zero to tell"}, "in_rev-vdW-DF2": {"bonded": "C to 3 Ru; H to 1 Ru; O to 2 Ru", "bonded_on_the_clean_face": "C to 3 Ru; H to 1 Ru; O to 2 Ru", "bonds_to_the_slab_Å": {"C1–Ru(s)": [2.08, 2.09, 2.23], "H2–Ru(s)": [1.87], "O3–Ru(s)": [2.15, 2.18]}, "own_bonds_Å": {"C1–H2": 1.21, "C1–O3": 1.37}, "bader_charge_e": -0.85, "bader_charges_e": {"C1": 0.16, "H2": -0.01, "O3": -1.0}, "work_function_eV": {"the_layer_alone": 4.01, "with_it": 3.99}, "wavenumbers_cm-1": "264 269 346 363 495 573 957 1386 1926", "to_the_nearest_spectators_Å": ["O3–H(l) 2.81", "H2–H(l) 3.43"], "structure_Å": "C1 0.00 0.00 0.00; H2 -0.84 -0.47 0.73; O3 0.95 0.50 0.85; Ru(s) 0.80 -1.15 -1.54; Ru(s) -0.54 1.31 -1.53; Ru(s) -1.85 -0.99 -0.76; Ru(s) 2.78 -0.02 -0.16; Ru(s) 1.48 2.37 -0.14; H(l) 1.09 3.00 2.14; H(l) -3.16 1.43 2.39"}, "notes": ["Some of the clean face's values are from a cell of another width."], "run_times": ["a search for a fragment's layers with the learned potential PET-MAD (190 atoms): 2,740 s on 16 vCPUs (AMD EPYC).", "anneals by molecular dynamics, and relaxations with a learned potential, and not DFT (136 atoms): 121 s on one shared H100.", "relaxations with a learned potential, and not DFT, 2 runs (136 to 139 atoms): 1 to 2 s each on one shared H100.", "rev-vdW-DF2 relaxation of a slab in our DFT code, 8 runs (136 to 139 atoms): 371 to 743 s each on 16 vCPUs (AMD EPYC, Intel Xeon).", "rev-vdW-DF2 single point on a slab in our DFT code, with a search for lower electronic states, 3 runs (136 to 139 atoms): 202 to 995 s each on 16 vCPUs (AMD EPYC, Intel Xeon).", "a search for a fragment's poses with the learned potential PET-MAD (103 atoms): 202 s on 16 vCPUs (AMD EPYC).", "a search for a fragment's poses among spectators with the learned potential PET-MAD (139 atoms): 528 s on 16 vCPUs (AMD EPYC).", "r²SCAN+rVV10 single point on a slab in our DFT code, with a search for lower electronic states, 2 runs (136 to 139 atoms): 408 to 820 s each on 16 vCPUs (AMD EPYC, Intel Xeon).", "optB88-vdW single point on a slab in our DFT code, with a search for lower electronic states, 2 runs (136 to 139 atoms): 75 to 301 s each on 16 vCPUs (AMD EPYC, Intel Xeon).", "RPBE single point on a slab in our DFT code, with a search for lower electronic states, 2 runs (136 to 139 atoms): 63 to 82 s each on 16 vCPUs (AMD EPYC).", "rev-vdW-DF2 force constants of an adsorbate by finite differences in our DFT code (139 atoms): 2,123 s on 16 vCPUs (Intel Xeon)."]}